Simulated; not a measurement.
{"formula": "ZnSiSb2", "space_group": "I-42d", "property": "point defect", "of": {"defect": "C on Sb's site"}, "method": {"name": "HSE06 supercell at one k-point, with the atoms held where r²SCAN+rVV10 left them after a search in PBEsol, and corrected for its size", "program": "VASP 6.6.1, with our DFT code for the band gap and the permittivities, and pydefect 0.10.1 for the correction"}, "notes": ["Charges from +1 to −1 were calculated, in a supercell of 48 atoms whose images lie 11.2 Å apart. There, at one mean-value k-point, away from Γ, VASP relaxed eight defect structures with PBEsol, and then, with r²SCAN+rVV10, the best at each charge that the defect held. A relaxation stops, often at its first step in the second functional, once it is predicted to gain under 4 meV more in the first or 8 meV in the second, and that gain is counted. One that runs out of steps may have up to 50 meV left. The size correction (after Kumagai and Oba) uses a static permittivity of 14.8 to 15.1 by axis.", "Only the nearest neighbours are listed, so longer bonds may be left out.", "A shallow level's depth isn't the hybrid's own, since the model takes its mass and permittivity from the study in r²SCAN.", "The remaining notes are on the crystal's structure and ground state.", "Without spin–orbit coupling, a narrow gap in r²SCAN+rVV10 of a compound of Sb, Te, Hg or Tl can be too wide as well as too narrow.", "With spin–orbit coupling a gap in r²SCAN+rVV10 is usually too narrow, so it needn't be nearer the real one than the gap without."], "caution": "Some of these results are doubtful; see the notes after them.", "values": {"host_band_gap_eV": 1.18, "stable_charges": [0, -1], "transition_levels": [{"charges": "0/-1", "above_valence_band_eV": 0.01, "below_conduction_band_eV": 1.16, "kind": "shallow acceptor"}]}, "structure": {"cell": {"a": 6.038, "c": 11.898}, "sites": [["Zn", "4a", 0, 0, 0], ["Si", "4b", 0, 0, 0.5], ["Sb", "8d", 0.2541, 0.25, 0.125]], "relaxed_in": "r²SCAN+rVV10", "starting_structure": "a calculated one from the Alexandria database"}, "ground_state": {"method": "r²SCAN+rVV10", "program": "our DFT code", "energy_above_hull_meV_per_atom": 40, "magnetic_order": "none"}, "notes_on_the_results": {"notes": ["VASP then ran HSE06 on two of the defect's structures and on the perfect cell, with the atoms held. Those are the states that were stable in r²SCAN or might become so, and the hybrid hasn't tested any other charge. The valence-band top is the perfect cell's highest level, moved by r²SCAN's step from its k-point to the true top, and the gap of 1.2 eV is HSE06's by our DFT code. These values leave out spin–orbit coupling, which narrows the ground state's gap by 0.19 eV.", "As the Fermi level rises through the gap, the defect's charge goes from 0 to −1. (0/−1) is shallow: no deeper state of its hole was found, and a hydrogen-like model with a calculated band mass of 0.22 free-electron masses binds it by roughly 0.014 eV. No positive state was found to be stable in the gap.", "Counting from the valence-band top, the study from r²SCAN+rVV10's energies, in the same gap, has (0/−1) shallow, about 0.014 eV from the valence-band top by a hydrogen-like model.", "At a charge of −1, it has 2 Si at 1.90 Å and 2 Zn at 2.09 Å, where Sb had 2 Si at 2.59 Å and 2 Zn at 2.62 Å.", "In HSE06 some of the charge is in a band at a charge of 0, so that state is left out.", "These further numbers aren't settled. A state at a charge of 0 isn't counted, since some of the charge is in a band. If it is counted, then by HSE06's own states, at 0 and −1, (0/−1) lies 0.03 eV inside the valence band. The energy of so spread a hole depends on the cell. At its one k-point, the perfect crystal's highest filled level lies 0.28 eV below the valence-band top, and the hole gains up to 0.10 eV by exchange with itself."], "on_the_method": {"known_error": "Only two deep acceptors' levels were checked, which were 0.06 and 0.13 eV deeper than measured."}}, "run_times": {"this_property": ["Our DFT code, r²SCAN single point, 2 runs (8 atoms): 7 s (75 k-points) and 12 s (200 k-points) on 4 vCPUs (AMD EPYC).", "Our DFT code, r²SCAN single point with band energies, 2 runs (8 atoms, 5×5×5 k-mesh): 12 s (bands at 24 k-points) and 17 s (bands at 70 k-points) on 4 vCPUs (AMD EPYC).", "Our DFT code, HSE06 single point with band energies (8 atoms, 75 k-points, bands at 5 k-points): 73 s on 16 vCPUs (Intel Xeon).", "Our DFT code, r²SCAN single point with band energies (8 atoms, 5×5×5 k-mesh, bands at 4 k-points): 13 s on 4 vCPUs (Intel Xeon).", "Our DFT code, r²SCAN DFPT Γ-point phonons, permittivity and Born charges with their ground state (8 atoms, 5×5×5 k-mesh, 9×9×9 k-mesh for the density and further k-points of its own for the field's response): 2.8 min on 16 vCPUs (Intel Xeon).", "pydefect, finite-size charge corrections, 8 runs: 2 to 3 s each on 4 vCPUs (AMD EPYC), summing to 21 s.", "Its runs, timed or not, include those on the perfect crystal, and the semilocal search for the defect's structures."]}}